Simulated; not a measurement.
{"formula": "RbRuOsO6", "space_group": "Imma", "property": "electric field gradients and quadrupole couplings", "method": {"name": "r²SCAN", "program": "dft", "known_error": "These runs use the DFT code's usual PAW data, as the ground state did."}, "notes": ["The gradients are for atoms at rest. Vzz is the tensor's principal value of largest size. A coupling is the size of eQVzz/h, for the isotope's tabulated quadrupole moment Q (Stone, IAEA, INDC(NDS)-0833, 2021). A site's number counts its element's sites in the structure's order.", "Spin–orbit coupling is left out, which can move the gradients at and beside Os. In our tests it moved some heavy elements' by next to nothing, and Bi's in Bi₂Se₃ by over half.", "We haven't compared a gradient at Os with measurement, so the known error doesn't cover it.", "The remaining notes are on the crystal's structure and ground state.", "Without a U, r²SCAN can turn an insulating oxide or halide with moments into a metal.", "The magnetic orders were compared without spin–orbit coupling, which is strong on Ru and Os, and can change which is lowest.", "r²SCAN can give a metal moments that are too large, or that the real one lacks, and can choose the wrong order."], "caution": "Some of these results are doubtful; see the notes after them.", "values": {"sites": {"Rb": {"Vzz_1e21_V_per_m2": -1.69, "asymmetry": 0.76, "isotope": "87Rb", "quadrupole_coupling_size_MHz": 5.45, "highest_NQR_line_MHz": 2.98}, "Ru": {"Vzz_1e21_V_per_m2": -4.48, "asymmetry": 0.2, "isotope": "101Ru", "quadrupole_coupling_size_MHz": 49.8, "highest_NQR_line_MHz": 14.8}, "Os": {"Vzz_1e21_V_per_m2": 14.5, "asymmetry": 1.0, "isotope": "189Os", "quadrupole_coupling_size_MHz": 301, "highest_NQR_line_MHz": 174}, "O1": {"Vzz_1e21_V_per_m2": 5.73, "asymmetry": 0.27, "isotope": "17O", "quadrupole_coupling_size_MHz": 3.55, "highest_NQR_line_MHz": 1.05}, "O2": {"Vzz_1e21_V_per_m2": 7.96, "asymmetry": 0.05, "isotope": "17O", "quadrupole_coupling_size_MHz": 4.93, "highest_NQR_line_MHz": 1.48}, "O3": {"Vzz_1e21_V_per_m2": 6.93, "asymmetry": 0.24, "isotope": "17O", "quadrupole_coupling_size_MHz": 4.29, "highest_NQR_line_MHz": 1.27}}}, "structure": {"cell": {"a": 7.092, "b": 7.191, "c": 10.105}, "sites": [["Rb", "4e", 0, 0.25, 0.6238], ["Ru", "4c", 0.25, 0.25, 0.25], ["Os", "4a", 0, 0, 0], ["O", "4e", 0, 0.25, 0.3155], ["O", "4e", 0, 0.25, 0.9356], ["O", "16j", 0.1888, 0.055, 0.1231]], "relaxed_in": "r²SCAN", "starting_structure": "a calculated one from the Alexandria database"}, "ground_state": {"method": "r²SCAN", "program": "dft", "energy_above_hull_meV_per_atom": 26, "magnetic_order": "antiferromagnetic"}, "notes_on_the_results": {"notes": ["By Löwdin's projections in the DFT code, Os's d orbitals hold 5.59 electrons, and dxy + dx²−y² − (dxz + dyz)/2 − dz² is +0.07, with z along the axis of Vzz. These counts move charge from anions to cations, so they compare only between sites with like neighbours, and to about 0.03 electron. A positive imbalance makes Vzz more positive, but uneven p orbitals, which aren't counted, often outweigh it.", "At Rb, Ru, O1, O2 and O3, a coarser mesh of k-points may change the gradient by up to a quarter, or by 0.04 × 10²¹ V/m² where it is small.", "The gradients are those of the magnetic state, whose order, uneven filling of the orbitals or slight distortion can give a site a gradient or an asymmetry that the structure's symmetry forbids. Where it makes a site's atoms differ, the largest is given. Vzz runs from +5.83 to +6.93 at O3. An NQR line leaves out the hyperfine field of that order, which would split it.", "The gradient at Os or Ru depends on how its open d shell is filled, which spin–orbit coupling, left out here, can change. In our tests on four salts of Fe with nearly degenerate d orbitals, the splittings were mostly 1.6 to 3 times too large.", "Where the asymmetry is near 1, Vzz's sign and axis say little.", "The remaining notes are on the crystal's structure and ground state.", "In its magnetic order, a distortion shifts atoms by up to 0.07 Å, which is averaged out in the structure that is given."]}, "run_times": {"this_property": ["r²SCAN single point with electric field gradients (36 atoms, 200 k-points, spin-polarised): 75 s on 16 vCPUs (Intel Xeon).", "r²SCAN single point with electric field gradients on a coarser k-mesh as a check (36 atoms, 96 k-points, spin-polarised): 77 s on 16 vCPUs (Intel Xeon).", "r²SCAN single point (36 atoms, 192 k-points, spin-polarised): 5.5 min on 16 vCPUs (Intel Xeon).", "Together these used 2.1 vCPU-hours."]}}